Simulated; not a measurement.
{"formula": "CaAgZnSn2", "space_group": "I-4m2", "property": "Mössbauer parameters", "of": {"nucleus": "119Sn"}, "method": {"name": "r²SCAN", "program": "dft", "known_error": "In our tests its isomer shifts missed 27 measured ones by 0.12 mm/s on average, and its splittings were typically a quarter off, and too large for tin(II)."}, "notes": ["The parameters are for atoms at rest. Velocities are for the γ ray of 23.87 keV. The splitting has the sign of eQVzz, for the excited level's tabulated quadrupole moment Q of −132 mb (Stone, IAEA, INDC(NDS)-0833, 2021).", "The isomer shift is against CaSnO₃ or SnO₂, from the density at the nucleus by a straight line that is fitted to the measured shifts of 27 sites. How well it ranks similar crystals hasn't been tested.", "Spin–orbit coupling is left out, which can move the gradients at and beside Sn. In our tests it moved some heavy elements' by next to nothing, and Bi's in Bi₂Se₃ by over half.", "The remaining notes are on the crystal's structure and ground state.", "r²SCAN puts grey tin, the reference for Sn, about 0.1 eV per atom too far below white tin, the metal (against the real difference in Mehl et al., arXiv:2010.07168). So a metal's formation energy can be about 0.1 eV too high for each Sn atom, as our fit to measured intermetallics also finds, with a wide scatter. That changes its energy above the hull only where elemental Sn is a competing phase."], "structure": {"cell": {"a": 4.494, "c": 11.896}, "sites": [["Ca", "2a", 0, 0, 0], ["Ag", "2c", 0, 0.5, 0.25], ["Zn", "2d", 0, 0.5, 0.75], ["Sn", "4e", 0, 0, 0.3827]], "relaxed_in": "r²SCAN", "starting_structure": "a calculated one from the Alexandria database"}, "values": {"sites": {"Sn": {"isomer_shift_mm_per_s": 1.86, "quadrupole_splitting_mm_per_s": -0.61, "Vzz_1e21_V_per_m2": 7.28, "asymmetry": 0.23, "Vzz_axis": "along c (towards a neighbouring Sn)"}}}, "ground_state": {"method": "r²SCAN", "program": "dft", "energy_above_hull_meV_per_atom": 48, "magnetic_order": "none"}, "notes_on_the_results": {"notes": ["By Löwdin's projections, Sn's valence shell holds 1.52 s and 3.46 p electrons, of which the p orbital along the axis of Vzz holds 0.99 electrons, and the two across it 1.23 each on average. These counts move charge from anions to cations, so they compare only between sites with like neighbours, and to about 0.03 electron. In our tests such counts followed large changes of a gradient, but not always those of about 10%. In a few test crystals an s electron was worth about +3.6 mm/s of shift, and a p electron −0.4."]}, "run_times": {"this_property": ["r²SCAN single point with electric field gradients (5 atoms, 3,888 k-points): 17 s on 16 vCPUs (AMD EPYC).", "r²SCAN single point with electric field gradients (5 atoms, 1,600 k-points): 34 s on 4 vCPUs (Intel Xeon).", "r²SCAN single point (5 atoms, 864 k-points): 15 s on 4 vCPUs (AMD EPYC).", "Together these used 7.8 vCPU-minutes."]}}